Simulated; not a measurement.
{"formula": "Mg3TiPt2", "space_group": "Fd-3m", "property": "relaxed structure and formation energy", "method": {"name": "r²SCAN", "program": "our DFT code", "known_error": "On alloys and other crystals with few anions or none in our tests, it missed measured formation enthalpies by 0.05 eV per atom and volumes by 1.5% on average. Its competing phases and elements may have used any of our builds. Put on one zero, their energies agreed within 0.13 meV per atom in nine of ten, but about one magnetic run in fifty ended in another state."}, "notes": ["A learned potential took the relaxation's first steps, and DFT finished it. No distortion of lower symmetry was looked for, except any that an order of spins or orbitals brings, so the crystal may be unstable against one.", "The values with spin–orbit coupling rest on a further run, with no atom moved. All the others leave it out. In our tests on six compounds, our DFT code and VASP differed by 0.01 eV per atom on average in the coupling's effect on the formation energy.", "The hull is built from a list of measured and predicted phases of these elements, in the same method. Most of those were relaxed by a learned potential and then loosely by DFT, which in a few left the potential's cell as it was.", "In our tests the cohesive energies of 22 transition metals missed by 0.4 eV per atom on average, and a compound carries its elements' errors in proportion.", "The states at the Fermi level are averaged over about 0.1 eV.", "The formation energy is relative to hcp Mg, ω-Ti (lower in r²SCAN than its usual form) and fcc Pt.", "Our list of phases has no other structure of this formula, so none was compared."], "structure": {"origin_choice": 2, "cell": {"a": 11.963}, "sites": [["Mg", "48f", 0.4308, 0.125, 0.125], ["Ti", "16c", 0, 0, 0], ["Pt", "32e", 0.2138, 0.2138, 0.2138]], "relaxed_in": "r²SCAN", "before_relaxation": {"source": "a guess, made by putting other elements into another crystal's structure, and relaxing or resizing it with learned potentials", "space_group": "Fd-3m", "origin_choice": 2, "cell": {"a": 11.963}, "sites": [["Mg", "48f", 0.4295, 0.125, 0.125], ["Ti", "16c", 0, 0, 0], ["Pt", "32e", 0.2151, 0.2151, 0.2151]]}}, "values": {"formation_energy_eV_per_atom": -0.777, "energy_above_hull_meV_per_atom": 0, "cohesive_energy_eV_per_atom": 4.31, "band_gap_eV": 0.0, "states_at_fermi_level_per_eV_per_atom": 0.48, "unenhanced_sommerfeld_coefficient_mJ_per_K2_per_mol_of_atoms": 1.13, "density_g_per_cm3": 7.93, "volume_Å3_per_atom": 17.83, "magnetic_order": "none", "formation_energy_with_spin_orbit_eV_per_atom": -0.764, "band_gap_with_spin_orbit_eV": 0.0, "states_at_fermi_level_with_spin_orbit_per_eV_per_atom": 0.48, "dimensions_of_bonding": 3, "is_polar": false, "nearest_neighbours_Å": {"Ti–Pt": 2.63, "Mg–Pt": 2.76}, "neighbours": {"Mg": "4 Pt (2 at 2.76 and 2 at 3.00 Å), 2 Ti at 3.03 Å and 8 Mg (4 at 3.14 and 4 at 3.28 Å)", "Ti": "6 Pt at 2.63 Å and 6 Mg at 3.03 Å [icosahedron]", "Pt": "3 Ti at 2.63 Å, 6 Mg (3 at 2.76 and 3 at 3.00 Å) and 3 Pt at 3.01 Å [icosahedron]"}, "lowest_mixture_of_other_formulas": [{"formula": "Mg2Pt", "space_group": "I4/mcm", "share_of_atoms": 0.6, "formation_energy_eV_per_atom": -0.739, "structure_is_from": "the Materials Project"}, {"formula": "Ti5Pt3", "space_group": "P-4m2", "share_of_atoms": 0.267, "formation_energy_eV_per_atom": -0.866, "structure_is_by_analogy": true}, {"formula": "Mg3Pt", "space_group": "P6_3cm", "share_of_atoms": 0.133, "formation_energy_eV_per_atom": -0.62, "structure_is_from": "the Materials Project"}], "energy_above_that_mixture_meV_per_atom": -20}, "notes_on_the_results": {"notes": ["The relaxed crystal is itself among the listed phases, one built by analogy with a form of Mg₃TiNi₂.", "No lower state came from starting with parallel or opposed spins. The first, coarse run had moments, which died in the relaxation."]}, "run_times": {"relaxation_and_ground_state": ["The learned potential PET-MAD, first guess at the structure, which DFT may not use (24 atoms): 10 s on 4 vCPUs (AMD EPYC).", "Our DFT code, r²SCAN single point, 4 runs (24 atoms): from 23 s (5×5×5 k-mesh, light settings) to 46 s (6×6×6 k-mesh) on 4 vCPUs (Intel Xeon), summing to 2.3 min.", "Our DFT code, r²SCAN single point, 6 runs (spin-polarised, light settings): from 6 s (24 atoms, 5×5×5 k-mesh) to 80 s (48 atoms, 54 k-points) on 16 vCPUs, summing to 2.7 min.", "Our DFT code, r²SCAN relaxation, 2 runs (24 atoms, 5×5×5 k-mesh, spin-polarised, 5 steps): 10 to 12 s each on 16 vCPUs (AMD EPYC).", "Our DFT code, r²SCAN single point with band energies (24 atoms, 5×5×5 k-mesh, bands at 29 k-points): 6 s on 16 vCPUs (AMD EPYC).", "Our DFT code, r²SCAN single point with density of states (24 atoms, 4×4×4 k-mesh, 8×8×8 k-mesh for the density of states): 14 s on 16 vCPUs (Intel Xeon).", "Our DFT code, r²SCAN+SOC single point with density of states (24 atoms, 4×4×4 k-mesh, 8×8×8 k-mesh for the density of states): 35 s on 16 vCPUs (Intel Xeon).", "Together these used 74 vCPU-minutes."]}}